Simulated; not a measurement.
{"formula": "LiMnVF6", "space_group": "P4_2nm", "property": "surface energy and band edges", "of": {"face": "(1 0 1)", "terminations": ["Li0.5F (out of LiF), with MnF at 1.33 Å beneath it as cut", "0.5 Li (out of LiF), with F at 0.19 Å beneath it as cut"]}, "method": {"name": "r²SCAN+U (U = 1.7 eV on Mn and 1 eV on V) on a slab", "program": "dft"}, "notes": ["The cut shares one plane's atoms unevenly between the two sides, and a face that ends in a whole plane can have very different values.", "The cut breaks 12.1 Li–F (2.03 to 2.09 Å), 4.0 Mn–F (2.12 Å) and 4.0 V–F (1.96 Å) bonds per nm², for the two new faces together.", "The slab's two sides differ, so its energy and stress are their means, and any pair of numbers is in the order of the terminations.", "With a U, the d or f electrons at a face may have several states, and no other was sought.", "The slab is bare and stoichiometric. A learned potential (PET-OMat) chose its cut.", "The remaining notes are on the crystal's structure and ground state.", "A real form can lie above another if it is made at high pressure or temperature. DFT can also misrank two forms, as r²SCAN puts rutile above anatase, and hcp Co above bcc.", "In our tests on five chlorides and bromides, the gap in r²SCAN with a U was up to 1.5 eV too narrow. We have tested no fluoride, whose gap may be several eV too narrow.", "r²SCAN+U can choose the wrong magnetic order, or give one to a crystal that really has none."], "caution": "Some of these results are doubtful; see the notes after them.", "values": {"mean_surface_energy_J_per_m2": null, "ionisation_energy_eV": null, "electron_affinity_eV": null}, "structure": {"cell": {"a": 4.722, "c": 9.406}, "sites": [["Li", "2a", 0, 0, 0], ["Mn", "2a", 0, 0, 0.3339], ["V", "2a", 0, 0, 0.6676], ["F", "4c", 0.1885, 0.1885, 0.8272], ["F", "4c", 0.1965, 0.1965, 0.5128], ["F", "4c", 0.2107, 0.2107, 0.1648]], "relaxed_in": "r²SCAN+U (U = 1.7 eV on Mn and 1 eV on V)", "starting_structure": "a measured one from the Crystallography Open Database", "slab": {"atoms": 90, "thickness_A": 21.1, "surface_cell": {"a": 4.72, "b": 10.52, "gamma": 90.0}}}, "ground_state": {"method": "r²SCAN+U", "program": "dft", "energy_above_hull_meV_per_atom": 8, "magnetic_order": "antiferromagnetic"}, "notes_on_the_results": {"notes": ["Those differ slightly, which adds to the error of any difference between the runs, and can by itself fail a check.", "As cut, the slab has an electric field inside, from a polar cut or from charge that passes between its sides, and it wasn't relaxed. Another termination of this face needn't have one. Such a field tilts a slab's levels, and makes its energy depend on its thickness. So its figures are unreliable, and none is given as a value.", "The remaining notes are on the crystal's structure and ground state.", "The crystal lies 8 meV per atom above another structure of this formula, a measured one (COD 4030184) in space group P321."], "on_the_method": {"known_error": "None applies, since it gives no value."}}, "run_times": {"this_property": ["The learned potential PET-OMat, first guess at the structure, which DFT may not use (18 atoms): 11 s on 4 vCPUs (AMD EPYC).", "The learned potential PET-OMat, screening and relaxations of candidate slabs, 5 runs: from 41 s (at most 96 atoms, 1 face) to 4.6 min (at most 96 atoms, 12 faces) on 16 vCPUs, summing to 9.5 min.", "r²SCAN+U relaxation in a fixed cell, 6 runs (spin-polarised): from 21 s (18 atoms, 72 k-points, 5 steps) to 19 min (108 atoms, 6 k-points, cell with vacuum, 11 steps) on 16 vCPUs, summing to 29 min.", "r²SCAN+U single point, 4 runs (18 atoms, spin-polarised): from 33 s (75 k-points) to 61 s (90 k-points) on 4 vCPUs (Intel Xeon), summing to 3.2 min.", "r²SCAN+U single point, 13 runs (spin-polarised): from 14 s (54 atoms, 6 k-points, cell with vacuum) to 64 min (90 atoms, 72 k-points, cell with vacuum) on 16 vCPUs, summing to 2.3 h.", "r²SCAN+U single point with band energies, 2 runs (15 k-points, spin-polarised, cell with vacuum): 5.9 min (90 atoms, bands at 22 k-points) and 7.4 min (108 atoms, bands at 17 k-points) on 16 vCPUs (Intel Xeon).", "r²SCAN+U single point with band energies (18 atoms, 75 k-points, bands at 1 k-point, spin-polarised): 39 s on 4 vCPUs (Intel Xeon).", "HSE06 single point with band energies (18 atoms, 75 k-points, bands at 3 k-points, spin-polarised): 63 s on 16 vCPUs (Intel Xeon).", "HSE06 single point, with its SCF unconverged, 2 runs (72 atoms, 6 k-points, spin-polarised, cell with vacuum): 16 to 30 min each on 32 vCPUs (Intel Xeon).", "r²SCAN+U single point, with its SCF unconverged (54 atoms, 25 k-points, spin-polarised, cell with vacuum): 22 min on 16 vCPUs (Intel Xeon).", "r²SCAN+U single point, with its SCF unconverged (54 atoms, 25 k-points, spin-polarised, cell with vacuum): 3.5 h on 32 vCPUs (Intel Xeon).", "r²SCAN+U single point (54 atoms, 25 k-points, spin-polarised, cell with vacuum): 3.3 min on 16 vCPUs (AMD EPYC).", "r²SCAN+U single point (54 atoms, 144 k-points, spin-polarised, cell with vacuum): 84 min on 32 vCPUs (Intel Xeon).", "HSE06 single point (54 atoms, 6 k-points, spin-polarised, cell with vacuum): 93 min on 16 vCPUs (Intel Xeon).", "Together these used 266 vCPU-hours.", "These runs were for 5 cuts of its faces together."]}}